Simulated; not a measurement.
{"formula": "RuRh2Pt6", "space_group": "C2/m", "property": "altermagnetism and spin splitting", "method": {"name": "r²SCAN", "program": "dft", "known_error": "Its classing of a given order agreed with a second analysis for all 137 antiferromagnets in our tests, so it is as sure as the calculated order and structure."}, "notes": ["The values leave out spin–orbit coupling.", "The remaining notes are on the crystal's structure and ground state.", "The magnetic orders were compared without spin–orbit coupling, which is strong on Ru, and can change which is lowest.", "r²SCAN can give a metal moments that are too large, or that the real one lacks, and can choose the wrong order."], "structure": {"cell": {"a": 8.72, "b": 3.895, "c": 8.259, "beta": 108.53}, "sites": [["Ru", "2a", 0, 0, 0], ["Rh", "4i", 0.3341, 0, 0.4471], ["Pt", "4i", 0.001, 0, 0.3341], ["Pt", "4i", 0.3336, 0, 0.1103], ["Pt", "4i", 0.3343, 0, 0.7767]], "relaxed_in": "r²SCAN", "starting_structure": "a calculated one from the Alexandria database"}, "values": {"is_altermagnet": false, "largest_spin_moment_within_a_sphere_μB": 1.14}, "ground_state": {"method": "r²SCAN", "program": "dft", "energy_above_hull_meV_per_atom": 24, "magnetic_order": "antiferromagnetic"}, "notes_on_the_results": {"notes": ["In the calculated order, spins are parallel out to 3.89 Å, and opposed in all of the Ru–Ru pairs at 4.78 Å. The real crystal's pattern can be another.", "It isn't an altermagnet, since a translation takes one spin's atoms to the other's, which makes the two spins' bands the same at every k-point. None of the orders that were searched is one.", "The remaining notes are on the crystal's structure and ground state.", "Spin–orbit coupling takes the ground state's largest spin moment from 1.14 to 0.68 μB."]}}